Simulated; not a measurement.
{"formula": "CrNi6Ag", "space_group": "P4/mmm", "property": "magnetic ground state among collinear orders", "method": {"name": "r²SCAN", "program": "dft", "known_error": "On metals of V to Ni other than oxides and halides in our tests, it told rightly whether a magnet has a net moment or is an antiferromagnet in 82 of 96, made strong magnets' net moments 14% too large on average, and gave moments to 13 of 22 that have no magnetic order. Its competing phases and elements may have used any of our builds. Put on one zero, their energies agreed within 0.13 meV per atom in nine of ten, but about one magnetic run in fifty ended in another state."}, "notes": ["The moments are spins alone, and a site's is that within a sphere whose radius is about 0.4 of its atom's shortest bond.", "A label such as Ni1 counts that element's sites, in the structure's order.", "Moments that are too large can reverse the polarisation's sign, as they do in iron.", "r²SCAN puts the magnetic metals Cr, Fe and Co too low in energy beside many of their compounds, so one that has been made can seem unstable, most of all where that element is among its competing phases.", "In our tests r²SCAN made most magnetic metals' net moments too large, a few by over half. A weak moment can be several times too large, and even a large one may not be real."], "caution": "Some of these results are doubtful; see the notes after them.", "values": {"magnetic_order": "ferrimagnetic", "kind_of_order_is_decided_in_this_method": true, "net_moment_μB_per_formula_unit": 2.3, "magnetisation_T": 0.29, "site_moments_μB": {"Cr": [2.39, -2.48], "Ni1": 0.39, "Ni2": 0.58, "Ni3": 0.41}, "spin_polarisation_at_fermi_level_percent": -53, "list_of_orders": [{"order": "the ground state's order (spins opposed in all of the Cr–Cr pairs at 3.57 Å and all at 7.20 Å)", "energy_meV_per_magnetic_atom": -24}, {"order": "parallel spins on Cr with Ni1, Ni2 and Ni3 opposed", "energy_meV_per_magnetic_atom": -14.3}, {"order": "spins opposed in all of the Cr–Cr pairs at 3.57 Å and none at 7.20 Å", "energy_meV_per_magnetic_atom": -12.1}, {"order": "parallel spins", "energy_meV_per_magnetic_atom": 0}]}, "structure": {"cell": {"a": 3.587, "c": 7.176}, "sites": [["Cr", "1a", 0, 0, 0], ["Ni", "1c", 0.5, 0.5, 0], ["Ni", "1d", 0.5, 0.5, 0.5], ["Ni", "4i", 0, 0.5, 0.2379], ["Ag", "1b", 0, 0, 0.5]], "relaxed_in": "r²SCAN", "starting_structure": "a guess, made by putting other elements into a known structure and scaling its cell"}, "ground_state": {"method": "r²SCAN", "program": "dft", "energy_above_hull_meV_per_atom": 146}, "notes_on_the_results": {"notes": ["By their coarse meshes of k-points, the list's energies can be several meV off.", "The polarisation is averaged over about 0.1 eV, and is negative since it favours the minority spin.", "Spins are opposed in all of the Cr–Cr pairs at 3.59 Å and in none of the Ni2–Ni2 pairs at 3.59 Å.", "This is the lowest state found from eight collinear starts. The list's distances and energies, per magnetic atom, are from rougher runs with fewer k-points, on the structure relaxed from parallel spins. With the two compared states relaxed and with the full k-points, this state lies 8.7 meV per magnetic atom below the state whose large Cr spins are parallel. The list leaves out further states, from +0.3 up. The atoms that count as magnetic here are all of the Cr and 1/6 of the Ni.", "In its magnetic order, a distortion shifts atoms by up to 0.01 Å, which is averaged out in the structure that is given."]}}